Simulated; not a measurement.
{"material": "amorphous In₅₄Sn₃₁Zr₁₅ oxide", "nominal_atomic_percent": {"In": 19.78, "O": 63.37, "Sn": 11.36, "Zr": 5.49}, "how_its_cells_were_made": "The learned potential PET-MAD-S 1.6 cooled 6 melts of about 101 atoms (starting temperature 3600 to 4100 K) at 79 to 250 K/ps, with its pressure corrected to DFT's, to 45% of their starting temperature, and then to 300 K in a few ps. VASP, in r²SCAN+rVV10 without spin, then relaxed each glass's atoms and volume at 0 K. Springs kept the hot anions from pairing. So fast a quench leaves more disorder than a real glass has, and the composition may really crystallise or unmix.", "cells": 6, "density": {"method": "The volume that VASP's r²SCAN+rVV10 gave after the learned potential's quench.", "known_error": "It was 4% from the measured density (root mean square) in 45 oxide glasses and dense films.", "g_per_cm3": 6.54}, "thermal_conductivity": {"method": "Calculated by the harmonic theory of Allen and Feldman, in r²SCAN+rVV10 without spin, by our plane-wave PAW DFT code. That relaxed each cell's atoms again at its volume, to 0.003 eV/Å, and found its force constants by perturbation theory, at 500 eV and Γ. They were interpolated to 4×4×4 wavevectors, with the long-ranged forces of the Born charges. A mode's diffusivity sums its couplings to the others by the heat flux, and we gave that sum's delta function a Gaussian's standard deviation of 1 meV, which is four spacings of the lower half of the modes. The modes have Bose–Einstein statistics, and the structure is frozen at every temperature. Anharmonicity, the long free paths of sound waves, any electrons' heat and a film's interfaces are left out.", "known_error": "It usually reads low, and it failed its check on films. For about 55 bulk oxide glasses at room temperature, it gave a median 0.8 of the measured value, and 0.65 to 1.1 for eight in ten. About a quarter of those were measured as diffusivities, which we multiplied by our own heat capacities. For 19 oxide and nitride films the median was 0.8 too, but that range was 0.5 to 1.6, and it predicted the changes between one laboratory's films no better than assuming none. In–Zn and In–Ga–Zn oxides read 0.45 to 0.75, and no oxide of Hf or Zr could be checked. Other temperatures are nearly unchecked, and the cold values can be much lower still, as Si₃N₄'s was at 100 K.", "numerical_tests": "In tests on three to fourteen oxide cells each, other k-points, a higher cutoff or HSE06 moved the value at 300 K by under 2%. Twice the atoms moved Al₂O₃'s by 2%, and SiO₂'s by −1 ± 8%. VASP's force constants, with our own sum, agreed within 3% in two cells.", "at_300_k_w_per_m_k": 0.828, "its_standard_error_over_the_cells": 0.01, "by_cell_at_300_k_w_per_m_k": {"1": 0.829, "2": 0.805, "3": 0.85, "4": 0.855, "5": 0.787, "6": 0.841}, "thermal_diffusivity_at_300_k_mm2_per_s": 0.336, "by_temperature_w_per_m_k": {"100 K": 0.445, "150 K": 0.595, "200 K": 0.702, "250 K": 0.776, "300 K": 0.828, "400 K": 0.891, "500 K": 0.925, "600 K": 0.945}}, "minimum_thermal_conductivity": {"method": "Cahill and Pohl's formula, for comparison, with the speeds of sound from Voigt's averages of VASP's r²SCAN+rVV10 elastic constants. For those a learned potential proposed how the ions follow a strain.", "known_error": "For about 75 oxides and nitrides, the value at 300 K was a median 1.0 times the measured one, and 0.7 to 1.6 for eight in ten. Such cells' Young's moduli average about a fifth under the measured ones, so the speeds are probably a tenth low.", "longitudinal_and_transverse_speeds_km_per_s": [5.05, 2.54], "at_300_k_w_per_m_k": 0.91, "at_high_temperature_w_per_m_k": 1.0}, "thermodynamics": {"method": "Our harmonic sums over the same r²SCAN+rVV10 modes of our DFT code, at constant volume.", "known_error": "They weren't checked against measurements. They leave out anharmonicity, expansion, the glass transition and the configurational entropy.", "heat_capacity_j_per_g_k": {"100 K": 0.163, "150 K": 0.241, "200 K": 0.301, "250 K": 0.345, "300 K": 0.377, "400 K": 0.416, "500 K": 0.439, "600 K": 0.452}, "vibrational_entropy_at_300_k_j_per_k_and_mole_of_atoms": 21.0, "zero_point_energy_mev_per_atom": 64.1}, "vibrations": {"method": "Our sums over the same harmonic r²SCAN+rVV10 modes and Allen–Feldman diffusivities of our DFT code, with the cells pooled. A participation ratio is 1 where all atoms share a mode's energy equally.", "known_error": "They weren't checked against measurements. In four cells of various glasses, VASP's wavenumbers agreed within about 5 cm⁻¹ (root mean square). So small a cell describes the lowest band poorly, and overstates a localised mode's participation ratio.", "columns": ["per cent of the modes", "their mean diffusivity in mm²/s", "per cent of the conductivity at 300 K", "their mean participation ratio at Γ", "per cent of the infrared intensity at Γ, by the Born charges of every cell"], "by_wavenumber_per_cm": {"0 to 50": [1.9, 0.856, 6.2, 0.17, 0.3], "50 to 100": [8.2, 0.5, 15.5, 0.26, 1.2], "100 to 150": [11.1, 0.431, 17.8, 0.3, 2.1], "150 to 200": [9.7, 0.398, 13.9, 0.36, 4.3], "200 to 250": [8.9, 0.311, 9.7, 0.38, 6.2], "250 to 300": [7.7, 0.245, 6.2, 0.37, 8.2], "300 to 350": [7.0, 0.221, 4.9, 0.32, 10.6], "350 to 400": [6.4, 0.247, 4.7, 0.29, 13.1], "400 to 450": [6.6, 0.272, 4.9, 0.3, 16.5], "450 to 500": [6.8, 0.289, 5.0, 0.3, 12.7], "500 to 550": [6.1, 0.279, 4.0, 0.28, 8.1], "550 to 600": [5.9, 0.25, 3.1, 0.26, 6.8], "600 to 650": [5.0, 0.232, 2.2, 0.22, 4.6], "650 to 700": [4.3, 0.178, 1.3, 0.16, 2.3], "700 to 750": [3.5, 0.102, 0.5, 0.1, 2.3], "750 to 800": [0.8, 0.044, 0.0, 0.04, 0.6], "800 to 850": [0.2, 0.024, 0.0, 0.02, 0.3]}}, "dielectric_response": {"method": "Perturbation theory in r²SCAN+rVV10 by our DFT code, on a shifted 2×2×2 mesh, with the ions' part from the harmonic modes at Γ. One soft mode can dominate that part in a cell, so these are medians over every cell.", "known_error": "These weren't themselves checked against measurements. In 356 oxide cells both constants were a median 2% above those of a method in VASP, whose static constant erred by about 25% against measured oxides. That one was 1.6 to 1.8 times too high for five of nine films with much La or Zr, and only 0.4 to 0.6 of the four highest measured constants, those of Nb₂O₅, SrTa₂O₆, LaLuO₃ and a bismuth borate.", "electronic_dielectric_constant": 4.38, "static_dielectric_constant": 17.4, "mean_born_charges_e": {"In": 3.34, "O": -2.2, "Sn": 4.08, "Zr": 4.97}}, "notes_on_the_results": {"remarks": ["2 of the 6 melts showed Bragg peaks at first, and ended amorphous only when cooled again, faster."]}, "run_times": ["r²SCAN+rVV10 relaxation, perturbation theory with a field and Allen–Feldman sums in our DFT code, 6 runs (101 atoms): 625 to 819 s each on 16 vCPUs (AMD EPYC)."]}